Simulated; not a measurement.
{"formula": "La3Co2Sn7", "space_group": "Cmmm", "property": "phonon-limited electrical resistivity", "method": {"name": "An attempt at harmonic phonons and their coupling to the electrons by linear response in r²SCAN, without spin–orbit coupling, and then at the Boltzmann equation, whose result our own script scales to the converged plasma energy", "program": "dft", "known_error": "In our tests it gave 0.35 to 1.6 times the measured resistivities of 37 compounds, and typically 0.85 times."}, "notes": ["Spin fluctuations are left out, and if they are strong here they would add to the resistivity.", "The remaining notes are on the crystal's structure and ground state.", "r²SCAN puts the magnetic metals Cr, Fe and Co too low in energy beside many of their compounds, so one that has been made can seem unstable, most of all where that element is among its competing phases."], "caution": "Some of these results are doubtful; see the notes after them.", "structure": {"cell": {"a": 4.62, "b": 27.691, "c": 4.639}, "sites": [["La", "2a", 0, 0, 0], ["La", "4j", 0, 0.3152, 0.5], ["Co", "4i", 0, 0.1271, 0], ["Sn", "2c", 0.5, 0, 0.5], ["Sn", "4i", 0, 0.2174, 0], ["Sn", "4i", 0, 0.4094, 0], ["Sn", "4j", 0, 0.0907, 0.5]], "relaxed_in": "r²SCAN", "starting_structure": "a measured one from the Crystallography Open Database"}, "values": {"resistivity_300K_microohm_cm": null}, "ground_state": {"method": "r²SCAN", "program": "dft", "energy_above_hull_meV_per_atom": 4, "magnetic_order": "ferromagnetic"}, "notes_on_the_results": {"notes": ["No value is given. The ground state has moments, which a run in PBEsol didn't keep, and this calculation is of the crystal without them.", "The run's numbers follow all the same. They may be far off.", "The DFT code relaxed the crystal again in r²SCAN, where its volume is 0.4% smaller. Linear response gave its harmonic phonons and their coupling to the electrons, on a mesh that stands for a supercell 14 Å wide. The electrons' smearing of 0.4 eV, with which the phonons were calculated, can hide a weak charge-density wave. For the sums over the Fermi surface, the phonons and their coupling were interpolated onto a much denser mesh.", "By the Boltzmann equation, phonons give a perfect crystal 62.0 μΩ cm at 300 K, as the inverse of its mean conductivity. It is 42.3 along a, 166 along b and 53.4 along c.", "Carriers, in r²SCAN: a plasma energy of 3.27 eV, 0.61 states per eV per atom at the Fermi level, and a root mean square speed of 0.41 × 10⁶ m/s. The plasma energy is a root mean square over directions. It is 3.97 along a, 1.93 along b and 3.54 along c.", "Scattering: λ = 0.56, and λ_tr = 0.57 with each collision counted by how much it turns the current. Half of λ_tr comes from phonons under 9.3 meV. The lifetime, by Drude's formula, is 7.38 fs.", "In μΩ cm, the resistivity is 1207 λ_tr over the square of the plasma energy in eV, times 0.98 for how fully 300 K excites the phonons, and times 0.98 for the rest: the current favours the states that scatter least, and the bands change within kT of the Fermi level. With only the temperature and the phonons' excitation changed, as in Ziman's formula, it rises by 0.345% per K at 300 K, and falls to 12.8 μΩ cm at 77 K, where that formula errs high. Half of the resistivity at 77 K comes from phonons under 8.5 meV.", "The mean free path, weighted by the current, is 3.69 nm. A square wire 8 nm wide along a, the best of three directions at right angles, would have 55.7 μΩ cm, if its walls scatter every electron diffusely. Wires in other directions may differ: in our two tests on cubic metals, they gave up to 7% more in NiAl, and about twice as much in ReO₃.", "By Drude's formula, the resistivity is scaled from the plasma energy on the Fermi surface's mesh to the converged one. The mean free path isn't scaled, and its change with the mesh isn't given. With an eighth of the points on the mesh for the Fermi surface, the resistivity comes out 3% lower, and changes by up to 4% along single directions, and the wire's differs by 3%. The full mesh's density of states is within 3% of the converged one. The phonons' own mesh wasn't refined. The phonons were calculated directly at none of the wavevectors that would double the primitive cell, so an instability there could be missed.", "The remaining notes are on the crystal's structure and ground state.", "DFT often gives a metal weak moments that the real one lacks, so this one's may not be real."]}, "run_times": {"this_property": ["r²SCAN single point (12 atoms, 30 k-points): 14 s on 4 vCPUs (Intel Xeon).", "r²SCAN single point (12 atoms, 432 k-points): 17 s on 16 vCPUs (Intel Xeon).", "r²SCAN relaxation (12 atoms, 120 k-points, 5 steps): 18 s on 16 vCPUs (Intel Xeon).", "r²SCAN DFPT electron–phonon coupling with its ground state, Boltzmann resistivity and Eliashberg equations (12 atoms, 72 k-points, 9-point q-mesh, 1,944-point fine k- and q-mesh): 46 min on 60 vCPUs (Intel Xeon).", "Together these used 47 vCPU-hours."]}}